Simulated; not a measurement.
{"material": "P6₃/mmc Os(10-10) on Pm-3m TiTc(100)", "family": "joints between two conductors", "design": {"substrate": "TiTc", "film": "Os", "fit": 1}, "method": "One abrupt interface between two stoichiometric slabs in vacuum, at 0 K, with the film strained to the substrate. Indices are on the axes of each space group's standard setting. Each crystal was relaxed beforehand in r²SCAN+rVV10 in VASP. The learned potential PET-MAD ranked its faces and endings, and with D3 chose the arrangement, and but for magnetic metals and some other magnets set the film's thinning and inner displacements and each slab's far face, which DFT holds as they are. r²SCAN+rVV10 in our DFT code (PAW, 480 eV, dipole correction) relaxed up to 6 Å on each side of the interface, and the same atoms of each slab alone, for up to three pairs of endings. The values are those of the pair with the highest work of separation less the cost of its two cuts, which is the potential's less what the bare slabs gain in DFT.", "check_against_measurements": {"summary": "The works were compared with published values for 30 pairs. The 6 pairs of solid elements, whose values rest on estimated surface energies, were 0.27 J/m² off (root mean square), but the 24 of a metal on a carbide, nitride or boride, mostly measured as liquid drops and then raised by 28% (the median by which the solid metals' calculated surface energies exceed their liquids' measured surface tensions), were 1.3 J/m² too high on average, and their differences hardly beat predicting none (1.15 against 1.26 J/m²). The work functions of 41 faces, nearly all of elements, were 0.31 eV off, and 0.11 eV too low on average. Works between other compounds, and the distance, are unchecked. About a fifth of the library was added after this comparison: most of its magnets, ordered alloys and semimetals, every crystal of over 24 atoms, and those with Pr, Nd or a noble gas.", "properties": {"work of separation": {"bar": "missed, with an error in a change of 1.18 J/m², against a bar of 0.45 and 1.44 for predicting no change", "least_change_taken_as_resolved": "1.45 J/m²"}, "contact potential": {"bar": "missed, with an error in a change of 0.41 eV, against a bar of 0.30 and 0.82 for predicting no change", "least_change_taken_as_resolved": "0.45 eV"}}}, "warnings": ["Nothing tests how far the two crystals would react in time, or whether this interface could be grown. Other faces, endings or oxygen contents can give very different values."], "substrate": {"formula": "TiTc", "space_group": "Pm-3m", "lattice_lengths_A": [3.088, 3.088, 3.088], "face": "(100)", "cells_in_the_ending": 1, "outer_planes_before_relaxing": "Tc, Ti at 1.5 Å", "on_the_relaxed_bare_face": "each element's outermost atom lies at a depth of 0.0 Å for Tc and 1.4 Å for Ti", "bare_work_function_eV": 4.33}, "film": {"formula": "Os", "space_group": "P6_3/mmc", "lattice_lengths_A": [2.728, 2.728, 4.315], "face": "(10-10)", "cells_in_the_ending": 1, "outer_planes_before_relaxing": "Os, Os at 0.8 Å, Os at 2.4 Å", "note": "The lattice lengths are the unstrained crystal's, and the bare levels the strained film's.", "bare_work_function_eV": 5.2}, "fit": "5 cells of Os(10-10) on 6 of TiTc(100), with [2-423] along [012], in 57.2 Å² and 98 atoms; the film is strained by +1.2% and −4.0% in the plane and +0.8% along its normal", "values": {"work_of_separation_J_per_m2": 5.91, "shortest_distance_across_A": 2.36, "contact_potential_eV": 0.87}, "standard_errors": {}, "definitions": {"work_of_separation_J_per_m2": "The energy to part the interface into two relaxed slabs, with the film still strained.", "shortest_distance_across_A": "The shortest distance between an atom of the substrate and one of the film.", "contact_potential_eV": "The film's work function less the substrate's, on the bare faces that join."}, "search": ["the learned potential PET-MAD, with D3's dispersion, relaxed 32 placings of 2 pairs of endings, and has a work of separation of 5.96 J/m² for this one", "TiTc ends, before relaxing and in one cell of its face, in Tc, Ti at 1.5 Å", "Os ends, before relaxing and in one cell of its face, in Os, Os at 0.8 Å, Os at 2.4 Å"], "other_endings": ["in the same DFT with TiTc ending in Ti, Tc at 1.5 Å, which ranks 1.34 J/m² behind: contact potential +1.84 eV and work of separation 4.77 J/m², with a bare work function of 3.36 eV for TiTc and Os–Ti nearest across (its joined cell's furthest atom, of Ti, moved 0.41 Å)"], "bonding": "shortest distance across 2.36 Å (Os–Tc, the film's atom first); contacts within 1.17 times their covalent radii and 0.7 Å of both atoms' shortest: Os–Tc 33.2 per nm² at 2.36–2.98 Å", "structure": {"cell_A": [[3.088, 6.176, 0.0], [-6.176, 6.176, 0.0], [0.0, 0.0, 35.84]], "symbols": "Ti Tc Ti Tc Ti Tc Ti Tc Ti Tc Ti Tc Ti Tc Ti Tc Ti Tc Ti Tc Ti Tc Ti Tc Ti Tc Ti Tc Ti Tc Ti Tc Ti Tc Ti Tc Ti Tc Ti Tc Ti Tc Ti Tc Ti Tc Ti Tc Os Os Os Os Os Os Os Os Os Os Os Os Os Os Os Os Os Os Os Os Os Os Os Os Os Os Os Os Os Os Os Os Os Os Os Os Os Os Os Os Os Os Os Os Os Os Os Os Os Os", "substrate_atoms": 48, "positions_from_the_learned_potential_A": [[-3.08, 3.09, 6.62], [-1.54, 4.63, 7.9], [-3.08, 3.09, 9.54], [-1.54, 4.63, 11.03], [-3.08, 3.08, 12.61], [-1.55, 4.63, 14.21], [-3.02, 3.05, 15.76], [-1.55, 4.66, 17.36], [-3.08, 6.17, 6.62], [-1.54, 7.72, 7.9], [-3.08, 6.18, 9.54], [-1.54, 7.72, 11.03], [-3.07, 6.17, 12.58], [-1.54, 7.73, 14.19], [-3.08, 6.18, 15.68], [-2.0, 8.14, 17.21], [-3.08, 9.26, 6.62], [-4.63, 4.63, 7.9], [-3.08, 9.26, 9.54], [-4.63, 4.63, 11.03], [-3.09, 9.25, 12.53], [-4.6, 4.63, 14.08], [-3.19, 9.32, 15.45], [-1.54, 10.72, 17.05], [-6.17, 6.17, 6.62], [-4.63, 7.72, 7.9], [-6.17, 6.18, 9.54], [-4.63, 7.72, 11.03], [-0.01, 0.01, 12.53], [-4.63, 7.72, 14.11], [-6.08, 6.12, 15.45], [-4.64, 7.72, 17.33], [0.01, 3.09, 6.62], [1.55, 4.63, 7.9], [0.0, 3.09, 9.54], [1.55, 4.63, 11.03], [-0.02, 3.09, 12.59], [1.5, 4.63, 14.08], [-0.02, 3.08, 15.69], [1.53, 4.72, 17.05], [0.01, 6.17, 6.62], [-1.54, 1.54, 7.9], [0.0, 6.18, 9.54], [-1.54, 1.54, 11.03], [-0.01, 6.18, 12.6], [1.53, 7.71, 14.2], [-0.08, 6.22, 15.74], [-1.09, 1.1, 17.22], [-1.56, 4.64, 29.22], [0.6, 3.4, 28.53], [-0.32, 5.25, 26.96], [1.84, 4.02, 26.16], [-1.56, 4.63, 24.56], [0.6, 3.4, 23.77], [-0.31, 5.25, 22.19], [1.83, 4.0, 21.37], [-1.56, 4.63, 19.93], [0.52, 3.41, 18.95], [-3.41, 8.34, 29.22], [-1.25, 7.11, 28.53], [-2.18, 8.96, 26.96], [-0.02, 7.72, 26.16], [-3.41, 8.34, 24.56], [-1.25, 7.11, 23.77], [-2.17, 8.98, 22.17], [-0.01, 7.72, 21.4], [-3.42, 8.33, 19.75], [-1.19, 6.99, 19.09], [0.91, 5.87, 29.22], [-3.1, 10.81, 28.53], [2.15, 6.49, 26.96], [-4.96, 5.25, 26.16], [0.91, 5.87, 24.56], [-3.11, 10.81, 23.76], [2.14, 6.47, 22.17], [-4.95, 5.27, 21.37], [0.96, 5.88, 19.79], [-3.1, 10.81, 19.0], [-0.94, 9.58, 29.22], [-1.87, 2.17, 28.53], [-2.8, 4.02, 26.96], [-0.64, 2.78, 26.16], [-0.94, 9.58, 24.56], [-1.87, 2.16, 23.77], [-2.81, 4.01, 22.19], [-0.64, 2.76, 21.41], [-0.99, 9.57, 19.79], [-1.93, 2.28, 19.08], [0.3, 0.93, 29.22], [-3.72, 5.87, 28.53], [-4.65, 7.72, 26.96], [-2.49, 6.49, 26.16], [0.29, 0.93, 24.56], [-3.73, 5.87, 23.77], [-4.65, 7.72, 22.17], [-2.48, 6.51, 21.42], [0.3, 0.94, 19.75], [-3.64, 5.86, 18.95]], "relaxed_positions_A": [[-3.08, 3.09, 6.62], [-1.54, 4.63, 7.9], [-3.08, 3.09, 9.54], [-1.54, 4.63, 11.03], [-3.08, 3.08, 12.62], [-1.54, 4.63, 14.19], [-3.0, 3.05, 15.74], [-1.54, 4.64, 17.41], [-3.08, 6.17, 6.62], [-1.54, 7.72, 7.9], [-3.08, 6.18, 9.54], [-1.54, 7.72, 11.03], [-3.07, 6.17, 12.6], [-1.55, 7.72, 14.19], [-3.09, 6.16, 15.69], [-2.04, 8.1, 17.21], [-3.08, 9.26, 6.62], [-4.63, 4.63, 7.9], [-3.08, 9.26, 9.54], [-4.63, 4.63, 11.03], [-3.09, 9.26, 12.55], [-4.6, 4.62, 14.11], [-3.2, 9.31, 15.47], [-1.53, 10.61, 17.12], [-6.17, 6.17, 6.62], [-4.63, 7.72, 7.9], [-6.17, 6.18, 9.54], [-4.63, 7.72, 11.03], [0.0, 0.01, 12.54], [-4.63, 7.72, 14.1], [-6.07, 6.13, 15.47], [-4.64, 7.72, 17.36], [0.01, 3.09, 6.62], [1.55, 4.63, 7.9], [0.0, 3.09, 9.54], [1.55, 4.63, 11.03], [-0.02, 3.1, 12.6], [1.51, 4.64, 14.11], [0.0, 3.11, 15.69], [1.53, 4.83, 17.12], [0.01, 6.17, 6.62], [-1.54, 1.54, 7.9], [0.0, 6.18, 9.54], [-1.54, 1.54, 11.03], [-0.0, 6.18, 12.62], [1.55, 7.72, 14.19], [-0.09, 6.22, 15.73], [-1.05, 1.17, 17.21], [-1.55, 4.64, 29.3], [0.61, 3.4, 28.61], [-0.31, 5.25, 27.04], [1.85, 4.01, 26.25], [-1.55, 4.63, 24.64], [0.61, 3.39, 23.84], [-0.3, 5.25, 22.24], [1.83, 4.01, 21.46], [-1.55, 4.63, 19.98], [0.51, 3.39, 18.98], [-3.4, 8.34, 29.3], [-1.24, 7.1, 28.61], [-2.17, 8.95, 27.04], [-0.01, 7.72, 26.25], [-3.4, 8.34, 24.64], [-1.24, 7.11, 23.84], [-2.16, 8.97, 22.23], [-0.01, 7.72, 21.45], [-3.42, 8.34, 19.82], [-1.2, 7.02, 19.14], [0.92, 5.87, 29.3], [-3.09, 10.81, 28.61], [2.16, 6.48, 27.04], [-4.95, 5.25, 26.25], [0.92, 5.87, 24.64], [-3.09, 10.81, 23.83], [2.15, 6.47, 22.23], [-4.94, 5.26, 21.46], [0.95, 5.85, 19.86], [-3.09, 10.81, 19.06], [-0.93, 9.58, 29.3], [-1.86, 2.16, 28.61], [-2.78, 4.01, 27.04], [-0.62, 2.78, 26.25], [-0.93, 9.57, 24.64], [-1.86, 2.16, 23.84], [-2.8, 4.02, 22.24], [-0.62, 2.76, 21.48], [-0.96, 9.59, 19.86], [-1.91, 2.24, 19.14], [0.31, 0.93, 29.3], [-3.71, 5.87, 28.61], [-4.64, 7.72, 27.04], [-2.48, 6.49, 26.25], [0.3, 0.93, 24.64], [-3.71, 5.87, 23.84], [-4.64, 7.72, 22.22], [-2.48, 6.5, 21.48], [0.32, 0.93, 19.82], [-3.61, 5.88, 18.98]], "largest_force_eV_per_A": 0.071}, "run_times": ["structure search with the learned potential PET-MAD and D3 (98 atoms): 161 s on 16 vCPUs (AMD EPYC).", "r²SCAN+rVV10 relaxation of a slab in our DFT code, 5 runs (48 to 98 atoms): 50 to 541 s each on 16 vCPUs (AMD EPYC).", "r²SCAN+rVV10 single point of a slab in our DFT code, 5 runs (48 to 98 atoms): 41 to 375 s each on 16 vCPUs (AMD EPYC, Intel Xeon)."]}